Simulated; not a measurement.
{"formula": "Sc2WO6", "space_group": "P4_2/mnm", "property": "effective masses", "method": {"name": "r²SCAN without spin–orbit coupling or phonons, as the bare bands' conductivity masses, averaged over each edge's carriers at 300 K", "program": "The DFT code and BoltzTraP2 26.3.1", "known_error": "In our tests against HSE06 with spin–orbit coupling, r²SCAN's mean masses were 8% off for the electrons of 12 semiconductors and 13% off for the holes of nine, which were mostly too light."}, "notes": ["A carrier's mass is the harmonic mean over directions.", "The distance to the next band is the least at one k-point, among the states within 0.1 eV of the edge.", "Spin–orbit coupling on its heavy atoms can change the masses markedly.", "Coordinates of k are in the reciprocal axes of the conventional cell.", "The remaining notes are on the crystal's structure and ground state.", "The gap in r²SCAN is typically 20 to 30% too narrow, by our tests.", "With spin–orbit coupling a gap in r²SCAN is usually too narrow, so it needn't be nearer the real one than the gap without."], "structure": {"cell": {"a": 4.754, "c": 9.333}, "sites": [["Sc", "4e", 0, 0, 0.3336], ["W", "2a", 0, 0, 0], ["O", "4f", 0.2875, 0.2875, 0], ["O", "8j", 0.3101, 0.3101, 0.347]], "relaxed_in": "r²SCAN", "starting_structure": "a calculated one from the Alexandria database"}, "values": {"electron_mass_mₑ": 2.4, "electron_masses_by_direction_mₑ": {"in the ab plane": 4.8, "along c": 1.2}, "electron_density_of_states_mass_mₑ": 5.7, "effective_density_of_conduction_states_at_300_K_per_cm3": 3.4e+20, "conduction_bottom_at": "near k = (0.18, 0, 0)", "distance_to_the_next_conduction_band_eV": 0.06, "hole_mass_mₑ": 2.1, "hole_masses_by_direction_mₑ": {"in the ab plane": 2.0, "along c": 2.4}, "hole_density_of_states_mass_mₑ": 2.2, "effective_density_of_valence_states_at_300_K_per_cm3": 7.9e+19, "valence_top_at": "Γ", "distance_to_the_next_valence_band_eV": 0.24}, "ground_state": {"method": "r²SCAN", "program": "dft", "energy_above_hull_meV_per_atom": 9, "magnetic_order": "none"}, "notes_on_the_results": {"notes": ["The conduction band comes within 0.02 eV of its bottom at Γ too.", "The remaining notes are on the crystal's structure and ground state.", "The crystal lies 9 meV per atom above another structure of this formula, one built by analogy with a form of Sc₂TeO₆, in space group P321."]}, "run_times": {"this_property": ["r²SCAN single point with band energies, 3 runs (18 atoms, 75 k-points): from 4 s (bands at 1 k-point) to 8 s (bands at 40 k-points) on 4 vCPUs (AMD EPYC), summing to 19 s.", "r²SCAN single point with band energies, 4 runs (18 atoms, 75 k-points): from 11 s (bands at 320 k-points) to 15 s (bands at 248 k-points) on 16 vCPUs, summing to 52 s.", "BoltzTraP2, band interpolation and Boltzmann transport (18 atoms, 6 bands, 469 irreducible k-points): 18 s on 4 vCPUs (AMD EPYC).", "Together these used 16 vCPU-minutes."]}}